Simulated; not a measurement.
{"formula": "FeNi5Pd2", "space_group": "I4/mmm", "property": "orbital make-up of the electronic states", "method": {"name": "r²SCAN, with Löwdin's projections of the states", "program": "our DFT code", "known_error": "In our tests on 61 crystals, our DFT code and VASP agreed within 0.05 eV on a centre and 1 point on a share nine times in ten, but another choice of orbitals often changes a share by 10 to 60% of itself, and typically moves a centre by 0.1 eV, or by 0.3 for an early metal's d and 0.7 for a metal's p."}, "notes": ["Our DFT code projects the states on free atoms' orbitals, made orthogonal by Löwdin's method, and our own script averages over energy, so counts and shares are approximate.", "A shell's centre is the mean energy of the middle 80% of its filled states, over all its element's atoms, and its marks are the means around their 10% and 90% points. Its count includes its share of the bonds, so a formally empty shell has one too.", "Energies are from the Fermi level, and states are counted down to −12 eV. A shell may have gaps between its marks, so its centre is a mean and needn't be a level. Weight in a distant band can pull a mark far out, and the centre too.", "Densities of states are of both spins, and are converged to about 5%, except beside narrow peaks and in dips. Those at the Fermi level are averaged over about 0.1 eV, so beside a steep edge they take in its tail.", "The rest of the states lies in shells that aren't named, such as most elements' outer s, or in no orbital, as between the atoms. Most metals' empty p shells aren't projected on, so their neighbours' counts and shares take in part of that weight.", "The remaining notes are on the crystal's structure and ground state.", "r²SCAN puts the magnetic metals Cr, Fe and Co too low in energy beside many of their compounds, so one that has been made can seem unstable, most of all where that element is among its competing phases.", "r²SCAN can give a metal moments that are too large, or that the real one lacks, and can choose the wrong order."], "structure": {"cell": {"a": 3.669, "c": 14.107}, "sites": [["Fe", "2a", 0, 0, 0], ["Ni", "2b", 0, 0, 0.5], ["Ni", "8g", 0, 0.5, 0.1159], ["Pd", "4e", 0, 0, 0.2524]], "relaxed_in": "r²SCAN", "starting_structure": "a calculated one from the Alexandria database"}, "values": {"filled_shells": {"Fe 3d": {"electrons_per_atom": 6.6, "centre_eV": -3.59, "lower_mark_eV": -5.2, "upper_mark_eV": -1.3}, "Ni 3d": {"electrons_per_atom": 8.8, "centre_eV": -2.14, "lower_mark_eV": -4.1, "upper_mark_eV": -0.7}, "Pd 4d": {"electrons_per_atom": 9.3, "centre_eV": -3.25, "lower_mark_eV": -5.3, "upper_mark_eV": -0.9}}, "states_at_the_fermi_level_per_eV_per_atom": 0.61, "mean_states_per_eV_per_atom_in_ranges_from_the_fermi_level": {"−1.5 to 0 eV": 1.75, "−0.3 to 0 eV": 0.85, "0 to 0.3 eV": 0.64, "0 to 1.5 eV": 0.73}, "shares_at_the_fermi_level_percent": {"Ni 3d": 65, "Pd 4d": 18, "Fe 3d": 3, "the rest": 14}, "states_at_the_fermi_level_per_eV_per_atom_of_its_element": {"Fe 3d": 0.15, "Ni 3d": 0.63, "Pd 4d": 0.44}}, "ground_state": {"method": "r²SCAN", "program": "our DFT code", "energy_above_hull_meV_per_atom": 44, "magnetic_order": "ferromagnetic"}, "notes_on_the_results": {"notes": ["Within 1.5 eV of the Fermi level the density of states, per eV and atom and averaged over about 0.1 eV, is highest (2.73) at −1.25 eV. Within 1.5 eV of the Fermi level it is lowest (0.42) at +1.40 eV."]}, "run_times": {"this_property": ["Our DFT code, r²SCAN single point with density of states (8 atoms, 10×10×10 k-mesh, 19×19×19 k-mesh for the density of states, spin-polarised): 67 s on 16 vCPUs (AMD EPYC)."]}}